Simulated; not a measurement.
{"formula": "SrPtIn5", "space_group": "P4/mmm", "property": "Bader charges", "method": {"name": "r²SCAN, with Bader's analysis of the density", "program": "our DFT code", "known_error": "In our tests on over 100 crystals, our DFT code's and VASP's mean charges of an element differed by 0.01 e in the median, and by about 0.3 e at most, in perchlorates, where our DFT code's match a calculation with all the electrons."}, "notes": ["Sites are numbered by element in the order of the structure's list, and are given only where an element's atoms differ by 0.05 e or more.", "A Bader charge is not an oxidation state: in a salt it's usually smaller, and in an alloy it also counts how the atoms share the space.", "Our own script averages the atoms' charges, and gives any maximum of the density on a bond between two like atoms of a non-metal or metalloid to those atoms.", "Electrons between the atoms, as in an electride, count as an atom's unless the density has a maximum there.", "The values leave out spin–orbit coupling."], "values": {"mean_charges_e": {"Sr": 1.24, "Pt": -1.33, "In": 0.02}, "charges_of_unlike_sites_e": {"In1": -0.41, "In2": 0.13}, "mean_basin_volumes_Å3": {"Sr": 18.5, "Pt": 26.0, "In": 25.9}}, "structure": {"cell": {"a": 4.772, "c": 7.642}, "sites": [["Sr", "1a", 0, 0, 0], ["Pt", "1b", 0, 0, 0.5], ["In", "1c", 0.5, 0.5, 0], ["In", "4i", 0, 0.5, 0.304]], "relaxed_in": "r²SCAN", "starting_structure": "a calculated one from the Alexandria database"}, "ground_state": {"method": "r²SCAN", "program": "our DFT code", "energy_above_hull_meV_per_atom": 43, "magnetic_order": "none"}, "run_times": {"this_property": ["Our DFT code, r²SCAN single point with Bader charges (7 atoms, 512 k-points): 20 s on 4 vCPUs (AMD EPYC)."]}}